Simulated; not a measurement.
{"formula": "Tl2CaNpS4", "space_group": "P2/m", "property": "magnetic ground state among collinear orders", "method": {"name": "r²SCAN+rVV10", "program": "dft", "known_error": "On compounds of Ce, Yb and the actinides in our tests, it told rightly whether a magnet has a net moment or is an antiferromagnet in 29 of 41, and gave moments to 30 of 43 that have no magnetic order."}, "notes": ["The moments are spins alone, and a site's is that within a sphere whose radius is about 0.4 of its atom's shortest bond.", "A label such as S1 counts that element's sites, in the structure's order.", "The values with spin–orbit coupling rest on a further run, with no atom moved and the spins started along c. All the others leave it out. A small change in an actinide's spin doesn't show that the coupling matters little.", "A partly filled 5f shell has several states in r²SCAN, and a calculation can end in one that is up to 0.1 eV per atom above the lowest, with another gap and another ranking of the magnetic orders.", "The moments on neptunium are the spins alone, without the orbital moment, which opposes the spin and is usually as large or larger. The real moments on neptunium, and their order, may be quite different, or they may vanish.", "r²SCAN puts the filled 5f levels of neptunium too high and the empty ones too low, so the real gap may be much wider than r²SCAN's."], "caution": "Some of these results are doubtful; see the notes after them.", "structure": {"cell": {"a": 6.965, "b": 4.068, "c": 7.765, "beta": 107.36}, "sites": [["Tl", "1a", 0, 0, 0], ["Tl", "1e", 0.5, 0.5, 0], ["Ca", "1f", 0, 0.5, 0.5], ["Np", "1g", 0.5, 0, 0.5], ["S", "2m", 0.2504, 0, 0.7004], ["S", "2n", 0.2775, 0.5, 0.2991]], "relaxed_in": "r²SCAN+rVV10", "starting_structure": "a calculated one from the Alexandria database"}, "values": {"magnetic_order": "antiferromagnetic", "kind_of_order_is_decided_in_this_method": true, "net_moment_μB_per_formula_unit": 0.0, "site_moments_μB": {"Np": [2.94, -2.94], "S1": [0.04, -0.04], "S2": [0.04, -0.04]}, "with_spin_orbit": {"sizes_of_spin_moments_μB": {"Np": 2.78}}, "without_it_on_the_same_k_points": {"sizes_of_spin_moments_μB": {"Np": 2.94}}, "list_of_orders": [{"order": "the ground state's order (spins opposed in none of the Np–Np pairs at 4.07 Å, none at 6.96 Å and all at 7.76 Å)", "energy_meV_per_magnetic_atom": -2.3}, {"order": "spins opposed in none of the Np–Np pairs at 4.07 Å, all at 6.96 Å and none at 7.76 Å", "energy_meV_per_magnetic_atom": -0.9}, {"order": "spins opposed in none of the Np–Np pairs at 4.07 Å, all at 6.96 Å and all at 7.76 Å", "energy_meV_per_magnetic_atom": -0.2}, {"order": "parallel spins", "energy_meV_per_magnetic_atom": 0}, {"order": "spins opposed in all of the Np–Np pairs at 4.07 Å, all at 6.96 Å and none at 7.76 Å", "energy_meV_per_magnetic_atom": 0.9}]}, "ground_state": {"method": "r²SCAN+rVV10", "program": "dft", "energy_above_hull_meV_per_atom": 16}, "notes_on_the_results": {"notes": ["By their coarse meshes of k-points, the list's energies can be several meV off.", "Spins are parallel out to 6.96 Å, and opposed in all of the Np–Np pairs at 7.76 Å and in none at 8.07 Å. The spins form alternating (001) layers, 7.4 Å apart.", "This is the lowest state found from nine collinear starts. The list's distances and energies, per Np, are from rougher runs with fewer k-points, on the structure relaxed from parallel spins. With the full k-points, and relaxed only where that promised a gain, this state lies 2.3 meV per Np below parallel spins. Relaxing this order promised next to no gain, so its structure is the one to which the parallel start relaxed. The list leaves out further states, from +1.3 up."]}}